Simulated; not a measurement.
{"formula": "Ag2BeSnS4", "space_group": "I-4", "property": "surface energy and band edges", "of": {"face": "(1 1 2)", "terminations": ["S, with S at 0.29 Å and 2 S at 0.42 Å beneath it as cut", "Ag2BeSn, with 2 S at 0.66 Å beneath it as cut"]}, "method": {"name": "r²SCAN on a slab", "program": "dft"}, "notes": ["The cut breaks 3.8 Ag–S (2.55 to 2.57 Å), 1.9 Be–S (2.12 Å) and 1.9 Sn–S (2.42 Å) bonds per nm², for the two new faces together.", "The slab's two sides differ, so its energy and stress are their means, and any pair of numbers is in the order of the terminations.", "The slab is bare and stoichiometric. A learned potential (PET-OMat) chose its cut.", "The values leave out spin–orbit coupling.", "The remaining notes are on the crystal's structure and ground state.", "r²SCAN puts Cu's and Ag's filled d levels too high, so such a compound's gap is typically 0.6 to 1.1 eV too narrow, and can close."], "caution": "Some of these results are doubtful; see the notes after them.", "values": {"mean_surface_energy_J_per_m2": null, "ionisation_energy_eV": null, "electron_affinity_eV": null}, "structure": {"cell": {"a": 5.734, "c": 10.32}, "sites": [["Ag", "2a", 0, 0, 0], ["Ag", "2c", 0, 0.5, 0.25], ["Be", "2b", 0, 0, 0.5], ["Sn", "2d", 0, 0.5, 0.75], ["S", "8g", 0.2079, 0.2273, 0.6133]], "relaxed_in": "r²SCAN", "starting_structure": "a calculated one from the Alexandria database", "slab": {"atoms": 48, "thickness_A": 19.1, "surface_cell": {"a": 6.56, "b": 8.11, "gamma": 90.0}}}, "ground_state": {"method": "r²SCAN", "program": "dft", "energy_above_hull_meV_per_atom": 2, "magnetic_order": "none"}, "notes_on_the_results": {"notes": ["As cut, the slab has an electric field inside, from a polar cut or from charge that passes between its sides, and it wasn't relaxed. Another termination of this face needn't have one. Such a field tilts a slab's levels, and makes its energy depend on its thickness. So its figures are unreliable, and none is given as a value."], "on_the_method": {"known_error": "None applies, since it gives no value."}}, "run_times": {"this_property": ["The learned potential PET-OMat, first guess at the structure, which DFT may not use (8 atoms): 12 s on 4 vCPUs (AMD EPYC).", "The learned potential PET-OMat, screening and relaxations of candidate slabs, 6 runs (at most 128 atoms): from 66 s (1 face) to 9.2 min (14 faces) on 16 vCPUs, summing to 17 min.", "r²SCAN single point, 35 runs: from 15 s (32 atoms, 6 k-points, cell with vacuum) to 16 min (96 atoms, 35 k-points, cell with vacuum) on 16 vCPUs, summing to 80 min.", "r²SCAN single point, 12 runs: from 11 s (8 atoms, 96 k-points) to 52 s (32 atoms, 8 k-points, cell with vacuum) on 4 vCPUs (Intel Xeon), summing to 5.1 min.", "r²SCAN relaxation in a fixed cell, 6 runs (cell with vacuum): from 22 s (48 atoms, 6 k-points, 6 steps) to 75 s (48 atoms, 12 k-points, 7 steps) on 16 vCPUs, summing to 4.6 min.", "r²SCAN single point with band energies, 3 runs (48 atoms, cell with vacuum): from 89 s to 2.1 min (both of those: 15 k-points, bands at 22 k-points) on 16 vCPUs (Intel Xeon), summing to 5.2 min.", "r²SCAN single point with band energies, 2 runs (8 atoms, bands at 1 k-point): 9 s (5×5×5 k-mesh) and 10 s (4×4×4 k-mesh) on 4 vCPUs (Intel Xeon).", "HSE06 single point with band energies (8 atoms, 5×5×5 k-mesh, bands at 3 k-points): 51 s on 16 vCPUs (Intel Xeon).", "HSE06 single point, 3 runs (32 atoms, 6 k-points, cell with vacuum): 2.5 to 3.1 min each on 16 vCPUs (Intel Xeon), summing to 8.2 min.", "Together these used 31 vCPU-hours.", "These runs were for 11 cuts of its faces together."]}}